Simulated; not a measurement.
{"material": "amorphous Ge₀.₈Ta₀.₂O₂.₁ on 4H-SiC", "family": "amorphous insulators on GaN and silicon carbide", "design": {"channel": "4H-SiC", "host": "Ge", "guest": "Ta", "share": 0.2, "nitrogen": 0}, "what": "band alignment of amorphous Ge₀.₈Ta₀.₂O₂.₁ on 4H-SiC(0001)", "method": "The line-up is the mean of 10 stacks in r²SCAN, and the insulator's edges are the median of 6 vibrating cells in dielectric-dependent PBE0. All were quenched with the learned potential PET-MAD. The channel's edges are HSE06's, with spin–orbit coupling. The code is our DFT code, but for the channel's lattice and spin–orbit shift and the permittivity, which are VASP's. The interfaces are abrupt, with no interlayer. A stack has a gap if r²SCAN gives it over 0.3 eV at its one k-point. The others are averaged in, and the barriers are unsound if they are the majority. The optical permittivity is from r²SCAN in VASP.", "check_against_measurements": {"summary": "Barriers for holes were compared with 18 photoemission values from three groups, mostly of simple oxides on GaN. A change of insulator within one group's values was 0.63 eV off, against 1.03 eV for predicting no change, but among the metal oxides alone it was hardly better than predicting no change. Barriers for electrons failed the same check (1.6 eV off, no better than no change), and oxynitrides, the interface's own dipole and the other properties are unchecked.", "properties": {"barrier for holes": {"bar": "missed, with an error in a change of 0.63 eV, where 0.5 was allowed and predicting no change gives 1.03", "least_change_taken_as_resolved": "0.65 eV"}}, "failed": {"barrier for electrons": "an error in a change of 1.63 eV, against a bar of 0.50 and 1.60 for predicting no change"}}, "known_limit": "Against 12 measured cases on GaN and SiC, ten of this method's conduction edges were within about 0.8 eV, as often high as low. MgO's was about 3 eV too low, and that of an oxide of Al and Ti 1.5 eV too high. So a change in the barrier for electrons between insulators was no better than predicting none.", "caveats": ["By our own rule, a cell is partly crystallised if its cations' strongest Bragg peak is over half a perfect crystal's. Glassy ones have 0.15 to 0.4 of it, and some lie between.", "The hybrid's gaps of these glasses can miss those of real films by about 2 eV either way. Silica's is 9.9 eV against a measured 8.9 (Afanas'ev and Stesmans, 2000), and MgO's barriers on GaN are 2.3 eV for holes and 0.1 for electrons, against a measured 1.2 and 2.8 (Supardan and colleagues, 2019)."], "percent_of_stacks_with_a_gap": 90.0, "channel_gap_ev": 3.137, "values": {"electron_barrier_ev": 0.464, "hole_barrier_ev": 3.143, "insulator_gap_ev": 6.744, "density_g_cm3": 4.219, "optical_permittivity": 2.756}, "standard_errors_of_sampling": {"electron_barrier_ev": 0.163, "hole_barrier_ev": 0.159, "insulator_gap_ev": 0.09, "density_g_cm3": 0.039, "optical_permittivity": 0.015}, "partly_crystallised_but_counted_with_the_rest": {"stacks": "0 of 10", "cells_of_the_glass": "0 of 6"}, "definitions": "The barrier for holes is the channel's valence edge less the insulator's, and that for electrons is the insulator's conduction edge less the channel's. By our own rule, the glass's valence edge passes over one filled level for every 20 anions, which in oxides usually puts it 0.2 to 0.7 eV under the highest, and with nitrogen can put it further. Its conduction edge passes over up to as many empty levels that are spread over fewer than ten atoms.", "run_times": ["r²SCAN and HSE06 on the channel's crystal in our DFT code (8 atoms): 8 s on 16 vCPUs (Intel Xeon).", "melt, quench and vibrations of the glass with PET-MAD, 6 runs (124 atoms): 3,157 to 3,277 s each on 4 vCPUs (AMD EPYC).", "r²SCAN relaxation of the glass in our DFT code, 6 runs (124 atoms): 224 to 612 s each on 16 vCPUs (AMD EPYC).", "levels of the glass in our DFT code, once with HSE06 and twice with dielectric-dependent PBE0, 6 runs (124 atoms): 519 to 824 s each on 16 vCPUs (AMD EPYC).", "melt and quench of the insulator on the channel with PET-MAD, 10 runs (273 atoms): 649 to 1,565 s each on 16 vCPUs (AMD EPYC, Intel Xeon).", "r²SCAN relaxation of the stack in our DFT code, 10 runs (369 atoms): 189 to 391 s each on 16 vCPUs (AMD EPYC, Intel Xeon)."]}